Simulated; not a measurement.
{"formula": "Cu3VTe3S", "space_group": "R3m", "property": "elastic stiffness", "method": {"name": "r²SCAN, from the stresses under strains of about 1% with the atoms relaxed, at 0 K", "program": "dft", "known_error": "In our tests of r²SCAN on semiconductors and insulators without moments, the bulk modulus was typically 6% from the measured one (167 crystals), and the shear modulus 4%, mostly too high (57)."}, "notes": ["The constants are the independent ones, in Voigt's notation, with x along a and y in the plane of a and b.", "The first three moduli are a polycrystal's, as Hill's means of Reuss's and Voigt's bounds, and they give the sound speeds and the Debye temperature. The hydrostatic bulk modulus is a single crystal's, in the limit of zero pressure. The minimum conductivity is Cahill's estimate of what vibrations alone would carry in the same solid fully disordered, at high temperature, and isn't the crystal's.", "An elastically stable crystal can still have unstable vibrations.", "The values leave out spin–orbit coupling.", "The remaining notes are on the crystal's structure and ground state.", "r²SCAN puts Cu's and Ag's filled d levels too high, so such a compound's gap is typically 0.6 to 1.1 eV too narrow, and can close."], "values": {"bulk_modulus_GPa": 37.9, "shear_modulus_GPa": 23.1, "young_modulus_GPa": 57.5, "poisson_ratio": 0.25, "elastically_stable": true, "elastic_constants_GPa": {"C11": 75.7, "C12": 25.8, "C13": 20.5, "C33": 59.7, "C44": 21.4, "C14": 0.7}, "density_g_per_cm3": 5.65, "hydrostatic_bulk_modulus_GPa": 37.5, "bulk_modulus_bounds_GPa": [37.5, 38.3], "shear_modulus_bounds_GPa": [22.9, 23.2], "universal_anisotropy_index": 0.07, "bulk_over_shear_modulus": 1.64, "young_moduli_along_x_y_z_GPa": [63.5, 63.5, 51.4], "linear_compressibilities_along_x_y_z_per_TPa": [7.51, 7.51, 11.6], "longitudinal_sound_speed_km_per_s": 3.49, "transverse_sound_speed_km_per_s": 2.02, "mean_sound_speed_km_per_s": 2.24, "debye_temperature_K": 231, "minimum_lattice_thermal_conductivity_W_per_m_K": 0.5}, "structure": {"cell": {"a": 8.055, "c": 10.308}, "sites": [["Cu", "9b", 0.1599, 0.8401, 0], ["V", "3a", 0, 0, 0.1677], ["Te", "9b", 0.1727, 0.8273, 0.2496], ["S", "3a", 0, 0, 0.9538]], "relaxed_in": "r²SCAN", "starting_structure": "a calculated one, made by putting other elements into a structure from the Materials Project or the Crystallography Open Database and relaxing it with the learned potential PET-OMat"}, "ground_state": {"method": "r²SCAN", "program": "dft", "energy_above_hull_meV_per_atom": 3, "magnetic_order": "none"}, "run_times": {"this_property": ["r²SCAN relaxation in a fixed cell for the elastic constants, 5 runs (8 atoms, 250 k-points): from 8 s (1 step) to 49 s (5 steps) on 16 vCPUs (AMD EPYC), summing to 2.6 min."]}}